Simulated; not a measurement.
{"material": "amorphous SiO₂/largely crystalline HfO₂ with an oxide layer of 75% Eu and 25% Pr", "family": "dipole layers between amorphous silica and largely crystalline hafnia", "design": {"dopant": "Eu", "codopant": "Pr", "share": 25}, "added_cations_1e14_per_cm2": {"Eu": 5.44, "Pr": 1.81}, "method": "Learned potentials made this structure. NEP89 quenched the two films, and PET-MAD relaxed them, and then, with every mass set to 25 u, melted the middle of the stack at 5000 K, held it at 3200 K for 4.5 ps, cooled it to 1400 K in 9 ps and then to 100 K, and relaxed it. r²SCAN in VASP at 420 eV (PAW, Γ point, dipole correction) then relaxed it for up to 12 steps, towards 0.12 eV/Å. Atoms tagged 0 stayed where the potentials put them, and those tagged 2 moved as one body. A threshold shift is the vacuum step of a blank, which is the same stack with a layer of HfO₂, less this stack's. The learned potential is poor for open 4f shells, so it melted Y in place of Eu, and only the DFT relaxation tells the two apart. There Eu is trivalent, with its 4f electrons held in the core, so their levels are left out of the gap. The learned potential is poor for open 4f shells, so it melted La in place of Pr, and only the DFT relaxation tells the two apart. There Pr is trivalent, with its 4f electrons held in the core, so their levels are left out of the gap. Our DFT code has no PAW file of Eu, Gd or Yb with 4f in the core, so VASP calculated these cells. The undoped ones are our DFT code's.", "check_against_measurements": "This method missed its check: for six elements, differences between mean shifts were 0.32 V off, where 0.25 was allowed and predicting no change gives 0.44. That supports a large change's direction, and not its size. The other quantities are unchecked. No measured shift was compared for Eu. No measured shift was compared for Pr.", "limits": "There is no silicon channel, gate metal or fixed charge, and the layer was put at the interface by hand. The potentials have no explicit long-range electrostatics. PET-MAD's energies favour large dipoles more than r²SCAN's do, so it probably exaggerates differences between layers. The slab's free faces can set its gap. The melt's height is fixed by an assumed volume for each oxide, which the added thickness mostly repeats.", "note": "This is one small glass. Its step scatters from glass to glass by 0.6 to 1.2 V, depending on the layer, so only the mean of many is a prediction. A state's shares are of its weight inside VASP's PAW spheres, and another division would give other shares.", "caution": "Some of these results are doubtful; see the notes after them.", "zero_of_the_shifts": "The blank only adds HfO₂ to HfO₂, which should shift nothing, yet its vacuum step lies 0.26 ± 0.05 V from that of the stack with no layer, for an unknown cause. So the zero of these shifts is unsure by about that much, and those from the blank were mostly more negative than the measured ones.", "threshold_shift_of_all_cells_V": {"mean": -0.383, "standard_error": 0.066, "cells": 128, "mean_from_the_stack_with_no_layer": -0.118}, "r2SCAN": {"vacuum_step_hafnia_less_silica_eV": -0.127, "slab_gap_eV": 3.904, "highest_filled_state_shares": {"O": 0.85, "Si": 0.0, "Hf": 0.01, "Pr": 0.06, "Eu": 0.07}, "lowest_empty_state_shares": {"O": 0.45, "Si": 0.29, "Hf": 0.15, "Pr": 0.03, "Eu": 0.08}, "threshold_shift_V": -1.5, "largest_force_left_eV_per_angstrom": 0.318, "dopants": {"Eu": {"effective_coordination_number": 5.82, "oxygen_bond_angstrom": 2.345, "share_of_its_oxygens_on_Si": 0.58, "share_of_its_oxygens_on_Hf": 0.5}, "Pr": {"effective_coordination_number": 4.4, "oxygen_bond_angstrom": 2.369, "share_of_its_oxygens_on_Si": 0.45, "share_of_its_oxygens_on_Hf": 0.45}}, "Si_O_Si_bridges": 40, "oxygens_on_one_Si": 16, "O_O_bonds": 0}, "structure_from_the_learned_potentials": {"cell_angstrom": [10.5, 10.5, 29.0], "elements": "O O O Si O Si Si Si O O O O O O Si O Si Si O O O O O O Si O Si O O Si Si Si O Si O O O Si Si O O O O O O O O Si O O O Si O Si O O O O O O Si O Si O Si O Si O Si O Si O O O O O O O Hf O O O O O O Hf Hf Hf O Hf O Hf O O Hf O O O O O O O O O O Hf O O Hf O O O O Hf O Hf Hf O O O O Hf O Hf O O Hf O O O Hf Hf O O Hf Hf Hf Hf O Hf Hf O O Hf O O O O Pr Eu O Eu O O Eu O O O O Eu Pr O Eu Eu", "tags": "10100011111111100111100011000101010111110011101110101110000000100111000011211211212212221111122212121121122211221111222221211221111121222221222111111111111111111111", "positions_angstrom": [[6.782, 7.934, 11.124], [4.009, 0.845, 5.697], [0.482, 0.276, 14.107], [4.506, 9.771, 5.812], [3.148, 3.468, 6.165], [2.521, 4.906, 6.761], [2.364, 5.064, 9.537], [8.96, 2.974, 9.18], [3.75, 2.736, 12.806], [0.724, 5.79, 9.384], [10.14, 2.85, 10.252], [10.253, 10.232, 11.42], [2.739, 5.636, 10.977], [4.255, 8.591, 11.557], [3.839, 2.501, 16.19], [4.399, 2.02, 8.057], [7.486, 9.611, 6.004], [3.822, 2.522, 9.526], [1.345, 2.1, 12.033], [3.456, 1.323, 10.549], [6.207, 10.102, 12.45], [7.993, 0.663, 5.862], [10.472, 0.589, 6.247], [8.596, 8.468, 5.589], [5.708, 9.221, 11.229], [8.397, 6.684, 9.359], [9.773, 7.464, 6.145], [3.448, 8.718, 5.101], [9.188, 4.302, 8.275], [2.9, 1.633, 12.069], [3.411, 1.947, 6.76], [10.014, 6.925, 9.12], [0.634, 7.739, 5.256], [10.424, 2.826, 11.853], [2.069, 1.305, 7.418], [2.987, 0.132, 12.75], [1.957, 8.288, 12.967], [9.912, 0.262, 12.935], [10.267, 6.813, 16.055], [7.574, 3.062, 9.979], [2.666, 6.396, 6.053], [0.243, 10.16, 8.642], [10.407, 8.015, 10.269], [2.433, 3.417, 9.539], [10.235, 4.238, 12.57], [9.349, 5.873, 6.072], [5.788, 9.866, 9.737], [2.809, 9.202, 11.953], [2.051, 9.426, 10.517], [8.902, 1.745, 8.141], [5.001, 3.373, 10.228], [9.834, 4.478, 6.786], [6.413, 5.439, 10.474], [6.426, 3.847, 10.778], [9.331, 1.785, 12.535], [1.863, 9.152, 6.941], [10.144, 7.732, 7.722], [6.03, 9.548, 5.231], [9.42, 3.087, 5.981], [0.948, 4.583, 6.935], [9.185, 1.55, 6.54], [3.348, 5.159, 8.118], [6.836, 6.853, 9.867], [7.209, 9.273, 7.566], [2.166, 7.961, 5.827], [9.606, 6.698, 17.568], [0.487, 9.558, 10.153], [6.59, 3.595, 12.382], [1.078, 0.036, 7.302], [4.611, 9.432, 7.41], [5.838, 8.989, 8.364], [5.655, 7.423, 8.753], [3.026, 1.322, 19.285], [4.062, 8.644, 15.492], [1.738, 4.346, 23.847], [8.173, 2.818, 14.858], [8.369, 0.914, 20.102], [4.177, 0.837, 23.896], [6.747, 3.041, 16.314], [6.207, 6.29, 13.871], [1.773, 2.6, 21.89], [7.032, 4.944, 15.964], [1.737, 0.846, 23.843], [6.99, 7.841, 23.847], [0.424, 0.679, 20.285], [5.615, 4.341, 22.373], [0.367, 4.343, 22.371], [8.283, 6.09, 23.471], [8.332, 4.93, 19.579], [6.739, 6.193, 19.725], [5.262, 9.689, 18.081], [2.164, 5.363, 16.335], [5.59, 7.867, 20.298], [4.18, 4.339, 23.897], [5.614, 0.839, 22.374], [9.428, 0.842, 23.899], [10.382, 2.456, 18.409], [1.775, 9.591, 21.889], [4.868, 2.593, 17.536], [9.431, 4.341, 23.897], [6.462, 1.011, 15.471], [0.149, 7.922, 20.28], [9.746, 2.594, 22.081], [3.71, 5.881, 17.556], [8.894, 9.738, 17.902], [8.281, 9.589, 23.472], [9.751, 9.594, 22.083], [4.498, 2.589, 22.084], [4.39, 9.442, 19.799], [1.292, 5.784, 18.453], [7.025, 6.092, 21.888], [9.749, 6.092, 22.078], [1.011, 10.357, 16.788], [2.966, 6.015, 19.425], [2.981, 3.888, 19.731], [8.792, 2.807, 19.614], [8.28, 2.591, 23.474], [4.5, 9.588, 22.081], [7.026, 9.586, 21.89], [6.99, 4.343, 23.844], [1.739, 7.84, 23.841], [4.593, 2.584, 19.565], [1.776, 6.088, 21.885], [7.994, 8.027, 17.356], [0.165, 4.197, 20.293], [4.5, 6.089, 22.081], [0.364, 0.845, 22.374], [5.323, 0.846, 20.306], [3.07, 7.979, 19.59], [5.568, 4.474, 20.134], [9.377, 9.77, 19.888], [1.449, 2.421, 19.721], [9.431, 7.84, 23.894], [6.444, 6.788, 17.841], [0.367, 7.84, 22.369], [5.618, 7.839, 22.374], [3.031, 6.088, 23.469], [3.03, 2.591, 23.472], [4.18, 7.838, 23.898], [10.025, 6.164, 19.538], [3.031, 9.588, 23.471], [7.023, 2.59, 21.891], [6.987, 0.84, 23.844], [5.233, 10.068, 16.189], [3.367, 5.67, 14.816], [1.268, 7.405, 15.977], [8.558, 10.137, 13.556], [9.08, 6.712, 12.939], [9.895, 1.036, 16.482], [5.264, 6.674, 15.914], [7.692, 2.634, 17.999], [4.613, 4.608, 13.339], [9.018, 7.665, 15.46], [3.642, 0.924, 15.834], [2.042, 9.516, 15.152], [2.469, 3.35, 16.406], [0.009, 5.318, 15.44], [6.689, 8.585, 15.811], [8.272, 7.663, 19.508], [7.566, 8.109, 13.602], [0.715, 6.392, 12.263], [4.891, 3.3, 15.186], [7.119, 1.426, 13.418], [8.382, 4.93, 14.172]]}, "structure_after_r2SCAN": {"cell_angstrom": [10.5, 10.5, 29.0], "elements": "O O O Si O Si Si Si O O O O O O Si O Si Si O O O O O O Si O Si O O Si Si Si O Si O O O Si Si O O O O O O O O Si O O O Si O Si O O O O O O Si O Si O Si O Si O Si O Si O O O O O O O Hf O O O O O O Hf Hf Hf O Hf O Hf O O Hf O O O O O O O O O O Hf O O Hf O O O O Hf O Hf Hf O O O O Hf O Hf O O Hf O O O Hf Hf O O Hf Hf Hf Hf O Hf Hf O O Hf O O O O Pr Eu O Eu O O Eu O O O O Eu Pr O Eu Eu", "tags": "10100011111111100111100011000101010111110011101110101110000000100111000011211211212212221111122212121121122211221111222221211221111121222221222111111111111111111111", "positions_angstrom": [[6.764, 7.927, 11.05], [4.009, 0.845, 5.697], [0.333, 0.448, 14.04], [4.506, 9.771, 5.812], [3.148, 3.468, 6.165], [2.521, 4.906, 6.761], [2.35, 5.073, 9.546], [9.005, 2.965, 9.162], [3.972, 2.585, 12.7], [0.799, 5.808, 9.325], [10.251, 2.81, 10.135], [10.267, 10.279, 11.368], [2.796, 5.543, 11.026], [4.182, 8.493, 11.452], [3.774, 2.615, 15.918], [4.399, 2.02, 8.057], [7.486, 9.611, 6.004], [3.804, 2.522, 9.502], [1.435, 2.195, 12.028], [3.448, 1.296, 10.473], [6.054, 10.012, 12.44], [7.993, 0.663, 5.862], [10.472, 0.589, 6.247], [8.596, 8.468, 5.589], [5.626, 9.159, 11.178], [8.433, 6.688, 9.336], [9.773, 7.464, 6.145], [3.448, 8.718, 5.101], [9.188, 4.302, 8.275], [2.952, 1.598, 12.015], [3.411, 1.947, 6.76], [10.065, 6.933, 9.145], [0.634, 7.739, 5.256], [10.49, 2.85, 11.741], [2.069, 1.305, 7.418], [2.974, 0.102, 12.672], [1.852, 8.351, 12.858], [9.82, 0.364, 12.82], [10.156, 6.921, 15.801], [7.606, 3.024, 9.941], [2.666, 6.396, 6.053], [0.243, 10.16, 8.642], [10.432, 8.02, 10.274], [2.429, 3.422, 9.515], [10.217, 4.274, 12.371], [9.349, 5.873, 6.072], [5.767, 9.873, 9.724], [2.769, 9.187, 11.865], [2.068, 9.462, 10.42], [8.902, 1.745, 8.141], [4.991, 3.391, 10.189], [9.834, 4.478, 6.786], [6.424, 5.426, 10.333], [6.448, 3.854, 10.655], [9.311, 1.874, 12.358], [1.863, 9.152, 6.941], [10.144, 7.732, 7.722], [6.03, 9.548, 5.231], [9.42, 3.087, 5.981], [0.948, 4.583, 6.935], [9.185, 1.55, 6.54], [3.348, 5.159, 8.118], [6.875, 6.855, 9.802], [7.209, 9.273, 7.566], [2.166, 7.961, 5.827], [9.454, 6.716, 17.264], [0.489, 9.547, 10.136], [6.61, 3.676, 12.255], [1.078, 0.036, 7.302], [4.611, 9.432, 7.41], [5.838, 8.989, 8.364], [5.655, 7.423, 8.753], [2.959, 1.416, 18.94], [3.96, 8.698, 15.224], [1.666, 4.435, 23.436], [8.125, 2.799, 14.705], [8.352, 0.994, 19.778], [4.105, 0.926, 23.486], [6.65, 3.156, 16.078], [6.04, 6.289, 13.532], [1.701, 2.688, 21.479], [7.011, 5.027, 15.685], [1.665, 0.935, 23.432], [6.918, 7.929, 23.437], [0.372, 0.801, 19.9], [5.543, 4.429, 21.963], [0.295, 4.431, 21.961], [8.211, 6.178, 23.061], [8.229, 4.993, 19.257], [6.637, 6.256, 19.371], [5.136, 9.754, 17.746], [1.982, 5.366, 16.064], [5.481, 7.944, 19.911], [4.108, 4.428, 23.487], [5.542, 0.927, 21.964], [9.356, 0.931, 23.488], [10.259, 2.575, 18.043], [1.703, 9.679, 21.478], [4.795, 2.696, 17.258], [9.359, 4.43, 23.486], [6.334, 1.121, 15.269], [0.06, 8.001, 19.881], [9.674, 2.682, 21.671], [3.556, 5.918, 17.181], [8.683, 9.834, 17.595], [8.209, 9.678, 23.062], [9.679, 9.683, 21.673], [4.426, 2.678, 21.673], [4.267, 9.519, 19.452], [1.167, 5.837, 18.101], [6.953, 6.18, 21.477], [9.677, 6.18, 21.667], [0.847, 10.486, 16.733], [2.844, 6.089, 19.068], [2.894, 3.983, 19.364], [8.711, 2.903, 19.324], [8.208, 2.68, 23.063], [4.428, 9.677, 21.67], [6.954, 9.674, 21.48], [6.918, 4.432, 23.433], [1.667, 7.928, 23.43], [4.51, 2.664, 19.253], [1.704, 6.176, 21.474], [7.873, 8.096, 17.087], [0.079, 4.278, 19.914], [4.428, 6.177, 21.67], [0.292, 0.933, 21.963], [5.247, 0.912, 19.924], [2.978, 8.04, 19.195], [5.479, 4.55, 19.766], [9.373, 9.886, 19.509], [1.379, 2.516, 19.298], [9.359, 7.928, 23.483], [6.324, 6.843, 17.51], [0.295, 7.929, 21.958], [5.546, 7.927, 21.963], [2.959, 6.177, 23.059], [2.958, 2.679, 23.062], [4.108, 7.927, 23.487], [9.9, 6.224, 19.213], [2.959, 9.676, 23.061], [6.951, 2.678, 21.48], [6.915, 0.928, 23.433], [5.147, 10.116, 15.875], [2.89, 5.663, 14.315], [1.164, 7.478, 15.716], [8.443, 10.268, 13.38], [9.129, 6.755, 12.846], [9.622, 1.132, 16.261], [5.123, 6.703, 15.602], [7.579, 2.704, 17.742], [4.379, 4.764, 12.869], [8.996, 7.915, 15.265], [3.579, 1.029, 15.571], [1.907, 9.667, 15.087], [2.368, 3.405, 16.17], [-0.074, 5.445, 15.12], [6.585, 8.641, 15.531], [8.172, 7.686, 19.17], [7.554, 8.175, 13.419], [0.867, 6.28, 12.745], [4.792, 3.528, 14.974], [6.912, 1.504, 13.197], [8.21, 4.9, 13.794]]}, "notes_on_the_results": {"known_limit": "Where our DFT code holds a lanthanide's 4f shell in the core, it uses pslibrary's PAW files with an added f projector. That projector was set by agreement with VASP, so a repeat in VASP isn't wholly independent. "}, "run_times": ["melt and quench of 2 cells with the learned potential PET-MAD, 64 runs (164 atoms): 2,054 to 5,279 s each on 4 vCPUs (AMD EPYC, Intel Xeon).", "r²SCAN relaxation in VASP, 128 runs (164 atoms): 1,186 to 5,922 s each on 16 vCPUs (AMD EPYC, Intel Xeon).", "HSE06 single point in VASP, 4 runs (164 atoms): 1,214 to 2,394 s each on 16 vCPUs (AMD EPYC)."]}